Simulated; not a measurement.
{"formula": "Ba2SrPt2", "space_group": "C2/m", "property": "plasma frequency and Fermi velocity", "method": {"name": "r²SCAN", "program": "The DFT code and BoltzTraP2 26.3.1", "known_error": "In our tests on 28 metals, its plasma frequencies missed the measured ones by 13% in the median and were mostly too high, most of all in the magnets Fe and FeSn, at 1.7 and 2.6 times the measured."}, "notes": ["BoltzTraP2 interpolated the bands from 897 irreducible k-points. The sums over the Fermi surface are at 300 K, without spin–orbit coupling. The plasma frequency is Drude's, unscreened. All electrons are taken to have one mean free path λ, which isn't calculated. Correlations that make electrons heavier are left out."], "values": {"plasma_frequency_eV": 2.54, "rms_fermi_velocity_1e5_m_per_s": 4.5, "resistivity_times_mean_free_path_1e-16_ohm_m2": 38.3, "lowest_plasma_frequency_eV": 2.18, "highest_plasma_frequency_eV": 3.05, "resistivity_times_mean_free_path_along_best_axis_1e-16_ohm_m2": 31.1, "resistivity_times_mean_free_path_along_worst_axis_1e-16_ohm_m2": 44.1}, "structure": {"cell": {"a": 12.016, "b": 4.228, "c": 7.458, "beta": 114.11}, "sites": [["Ba", "4i", 0.1774, 0, 0.6581], ["Sr", "2a", 0, 0, 0], ["Pt", "4i", 0.4605, 0, 0.661]], "relaxed_in": "r²SCAN", "starting_structure": "a calculated one from the Alexandria database"}, "ground_state": {"method": "r²SCAN", "program": "dft", "energy_above_hull_meV_per_atom": 59, "magnetic_order": "none"}, "notes_on_the_results": {"notes": ["The plasma frequency is 3.05 eV at 21° from [10−1], 2.31 along b and 2.18 at 8° from [101], with a root mean square of 2.54. On their own k-mesh, these sums have 0.42 states per eV and atom at the Fermi level.", "The resistivity times λ is 31.1 × 10⁻¹⁶ Ω m² at 13° from c, 42.7 along b and 44.1 at 13° from the normal to the bc plane, with a harmonic mean of 38.3."]}, "run_times": {"this_property": ["r²SCAN single point with band energies (5 atoms, 288 k-points, bands at 134 k-points): 25 s on 4 vCPUs (AMD EPYC).", "r²SCAN single point with band energies, 4 runs (5 atoms, 288 k-points): from 8 s (bands at 352 k-points) to 21 s (bands at 320 k-points) on 16 vCPUs, summing to 55 s.", "BoltzTraP2, band interpolation and Boltzmann transport, 3 runs (5 atoms, 3 bands): from 4 s (134 irreducible k-points) to 6 s (897 irreducible k-points) on 4 vCPUs (AMD EPYC), summing to 14 s.", "Together these used 17 vCPU-minutes."]}}